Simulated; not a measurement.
{"property": "core-level binding energies and their shifts (XPS)", "surface": "hydroxylated wurtzite ZnO(0001), with 5.6 bridging OH per nm²", "species": "What this step leaves on the surface.", "step": "First ligand exchange, on hydroxylated wurtzite ZnO(0001), with 5.6 bridging OH per nm²: HfCl₄ binds at O–H and loses Cl as HCl", "equation": "O–H* + HfCl₄ → O–HfCl₃* + HCl", "notation": "A star marks what is bound to the surface.", "molecules": ["HfCl₄, hafnium tetrachloride", "HCl, hydrogen chloride"], "structure_from": "r²SCAN+rVV10 in our DFT code relaxed it, after a search with a learned potential. In that functional the step's energy is -2.39 eV, where a negative one is downhill. That doesn't show that the step occurs, and the product may have lower forms.", "series": ["Core levels after a step on several surfaces: HfCl₄ binds at X–H and loses Cl as HCl, changing the surface", "Core levels after a step on hydroxylated wurtzite ZnO(0001), with 5.6 bridging OH per nm²: MCl₄ binds at O–H and loses Cl as HCl, changing the central atom M", "Core levels after a step on hydroxylated wurtzite ZnO(0001), with 5.6 bridging OH per nm²: HfL₄ binds at O–H and loses L as HL, changing the ligand L"], "slab": "The slab was cut from the bulk crystal, with 4 bilayers, of which the lowest 2 are held. It has one OH for every two top Zn, at places that were sought with the learned potential PET-MAD and ranked in r²SCAN+rVV10. Its back has H on half of the O, which fills its bands. Here its cell has 54 O, 48 Zn, 11 H, Hf and 3 Cl in all, on 1.08 nm², which makes 0.92 of the added species per nm². The slab is undoped, so the field of the crystal's spontaneous polarisation isn't screened by carriers.", "definition": "A binding energy is the energy that takes one electron out of that atom's core shell, with the other electrons relaxed and the nuclei held, as in the main line of an X-ray photoelectron spectrum (XPS). It counts from the clean face's vacuum level, with the substrate's own lines held where they are on the clean face, as spectra are aligned in practice. A measured spectrum counts from the sample's Fermi level, and so lies several eV lower, so it's the distances between the lines here, the substrate's included, that compare with one. A shift is this line less the other, so that a positive one is a higher binding energy. Its initial-state part is the change in the depth of the shell's Kohn–Sham level without a hole, and its final-state part is the rest, which is negative where the hole is better screened. Satellites, multiplets and vibrations are left out.", "method": "Plane-wave PAW DFT in VASP 6.6.1, in r²SCAN, HSE06 and PBEsol, all on that one structure, with a cutoff of 450 eV, real-space projectors, Gaussian smearing of 0.05 eV, the Γ point, and the Coulomb kernel cut off across the vacuum. The PAW files are O, Zn, H, Hf_sv_GW and Cl_GW. Each energy is the difference of two self-consistent total energies, with and without the hole (ΔSCF). The hole is spherical and has no spin, and the rest of the core is frozen. The runs have no spin. The electron leaves the slab. Our own classical correction turns the thin slab, with a hole in every cell, into a thick solid with one hole. It treats the hole as a charge in a layered dielectric (after Komsa and Pasquarello, Phys. Rev. Lett. 110, 095505, 2013), whose permittivity is the slab's own answer to a field in r²SCAN. With a hole the bands' fillings are held, with few or no empty bands, so VASP's warnings of too few bands and of their order are expected. The energy is minimised until a step gains under 3 meV, or for at most 16 steps (twice, if those still gain over 30), in PBEsol from the ground state's orbitals, and then in each other functional from the last one's. That aims at the state which grows out of the ground state, though where the hole pulls an empty level down, electrons can drift into it. Charges are Bader's, from critic2, and count the hole's own. They're only a rough guide to a shift, since a hole makes its atom's basin swell, and the border between two atoms of one element moves easily. So a species' gain of Bader electrons overstates what the hole draws from the slab, most of all where its atom is bonded to the surface. A bond here is a distance within about 0.4 Å of the sum of two covalent radii.", "scale": "The calculation gives only differences, so each functional is made to match one measured line of each element, which no shift depends on: Hf 4f7/2 at 14.2 eV from the Fermi level in hafnium (as given by the X-Ray Data Booklet), with HSE06 made to match r²SCAN on HfCl4 gas instead; Cl 2p3/2 at 207.39 eV in HCl gas (as given by Beach, 1985); O 1s at 539.9 eV in H2O gas (as given by Ozaki et al., 2016); Zn 2p3/2 at 1021.8 eV from the Fermi level in zinc (as given by the X-Ray Data Booklet), with HSE06 made to match r²SCAN on ZnMe2 gas instead. ", "known_errors": "Our lab check was on OH, water and small molecules on oxides, half of them on TiO₂. r²SCAN missed 14 measured shifts between two lines of one element in one sample by 0.30 eV on average, or 11% of their mean size (HSE06 by 0.31 eV and PBEsol by 0.29 eV), and by 1.1 at most, and had the right sign in 14 of the 14 of 0.2 eV or more. It missed 4 distances between lines of unlike elements by 0.34 eV on average, or 0.16% (HSE06 by 0.26 eV and PBEsol by 0.53 eV), and by 0.5 at most. That met our own marks. It had no case like this one, with such a species on this sort of substrate, so these values' errors may be larger. A transition metal's own line in a compound is less sure: r²SCAN missed 6 measured shifts of Ti, Cr, Fe and Co between gases by 0.45 eV on average, or 18% (HSE06 by 0.30 eV). The scale of Hf and Zn is set in a metallic crystal, and carries over to other materials less well. On such scales r²SCAN's binding energies of gases were off from measurements by -0.1 to +0.1 eV for Sn, -1.2 to -0.3 eV for Ti, -1.1 to -0.3 eV for Cr, +0.3 to +0.4 eV for Fe and +0.2 to +0.9 eV for Co (at most 0.3%), and no other element was tested. A distance between such a line and another element's has that error too, and shifts between like compounds should be surer. On the molecules by which we chose the PAW files, r²SCAN's shifts differed on average from those of all-electron PySCF, whose whole core relaxes, by 0.04 eV for Hf (2%; 3 molecules; 0.25 eV in the final-state part alone), 0.09 eV for Cl (3%; 7 molecules; 0.03 eV in the final-state part alone), 0.03 eV for O (2%; 8 molecules; 0.05 eV in the final-state part alone) and 0.14 eV for Zn (6%; 3 molecules; 0.29 eV in the final-state part alone). In tests on a few insulators and semiconductors, a line moved by 0.03 eV on average and 0.16 at most with the holes twice as far apart, at the same coverage (21 holes, in PBEsol); by 0.03 eV on average and 0.10 at most with a thicker slab (9 holes, in PBEsol); by 0.01 eV on average and 0.08 at most with a finer k-mesh (15 holes, in PBEsol); by 0.03 eV on average and 0.13 at most with a cutoff of 600 eV and exact projectors (9 holes, in r²SCAN). Between our thin slabs of one compound, the distance of the substrate's own lines from each other varies by up to about 0.4 eV (0.7 in SrTiO₃). No shift of a surface species from a free molecule was checked against measurements, and such a one also has the error of the face's vacuum level. The lines are for this coverage, and include the field of the species in the other cells. In three PBEsol tests outside metals, a quarter of the coverage moved a line by 0.14 to 0.37 eV, or 14 to 27% of the species' change to the vacuum level. A line also depends on its structure: bonds 0.02 Å shorter moved one molecule's Hf 4f by 0.22 eV.", "not_calculated": "The lines of 1 further sort of atom in or beside the species.", "substrate": {"about": "Its own lines are of a hole on one atom near the clean slab's middle, which is only 5 Å under its outermost atoms, moved by their initial-state shifts to the mean of that element's atoms there.", "doubt": "This polar slab has a field of its own, which tilted the inner levels by about 0.14 eV a bilayer in a PBEsol test of one ending. That lowers the top's lines against the substrate's own by roughly 0.2 eV, which isn't taken out, and can be most of a shift.", "binding_energy_eV": {"Zn 2p3/2": {"r²SCAN": 1024.07, "HSE06": 1024.06, "PBEsol": 1024.09}, "O 1s": {"r²SCAN": 533.28, "HSE06": 533.11, "PBEsol": 533.52}}, "standard_deviation_of_those_atoms'_levels_in_r²SCAN_eV": {"Zn": 0.13, "O": 0.07}, "electronic_permittivity_in_the_slab's_middle_in_r²SCAN": 4.5, "change_of_the_vacuum_level_from_the_clean_face's_in_r²SCAN_eV": 2.44}, "lines": [{"line": "Hf 4f7/2", "atom": "Hf1", "which_is": "Hf in Cl3Hf, bonded to 3 Cl, and to 2 O of the surface", "atoms_like_it_with_itself": 1, "bond_lengths_ang": {"Cl": [2.36, 2.61, 2.63], "surface O": [1.85, 1.99]}, "height_over_the_clean_face's_outermost_heavy_atom_ang": 1.5, "binding_energy_eV": {"r²SCAN": 19.33, "HSE06": 19.3, "PBEsol": 19.0}, "shifts": [{"from": "free HfCl4's Hf bonded to 4 Cl", "eV": {"r²SCAN": -4.94, "HSE06": -4.97, "PBEsol": -4.89}, "initial-state_part_in_r²SCAN_eV": -3.86, "final-state_part_in_r²SCAN_eV": -1.08}], "in_r²SCAN": {"bader_charge_without_and_with_the_hole_e": [2.43, 2.51], "species'_gain_of_bader_electrons_with_the_hole": 0.52, "correction_for_the_hole's_images_already_included_eV": 3.3}}, {"line": "Cl 2p3/2", "atom": "Cl2", "which_is": "Cl in Cl3Hf, bonded to Hf, and to Zn of the surface", "atoms_like_it_with_itself": 2, "bond_lengths_ang": {"Hf": [2.61], "surface Zn": [2.36]}, "height_over_the_clean_face's_outermost_heavy_atom_ang": 1.1, "binding_energy_eV": {"r²SCAN": 201.97, "HSE06": 201.95, "PBEsol": 201.99}, "shifts": [{"from": "free HfCl4's Cl bonded to Hf", "eV": {"r²SCAN": -4.16, "HSE06": -4.2, "PBEsol": -4.15}, "initial-state_part_in_r²SCAN_eV": -2.84, "final-state_part_in_r²SCAN_eV": -1.32}], "in_r²SCAN": {"bader_charge_without_and_with_the_hole_e": [-0.67, 0.04], "species'_gain_of_bader_electrons_with_the_hole": 0.22, "range_of_the_like_atoms'_initial-state_shifts_from_this_one_eV": [0.0, 0.08], "correction_for_the_hole's_images_already_included_eV": 3.21}}, {"line": "Cl 2p3/2", "atom": "Cl3", "which_is": "Cl in Cl3Hf, bonded to Hf", "atoms_like_it_with_itself": 1, "bond_lengths_ang": {"Hf": [2.36]}, "height_over_the_clean_face's_outermost_heavy_atom_ang": 3.9, "binding_energy_eV": {"r²SCAN": 201.82, "HSE06": 201.82, "PBEsol": 201.86}, "shifts": [{"from": "free HfCl4's Cl bonded to Hf", "eV": {"r²SCAN": -4.31, "HSE06": -4.33, "PBEsol": -4.28}, "initial-state_part_in_r²SCAN_eV": -3.37, "final-state_part_in_r²SCAN_eV": -0.94}], "in_r²SCAN": {"bader_charge_without_and_with_the_hole_e": [-0.66, 0.1], "species'_gain_of_bader_electrons_with_the_hole": 0.27, "correction_for_the_hole's_images_already_included_eV": 3.63}}, {"line": "O 1s", "atom": "O4", "which_is": "surface O bonded to H and Zn, and to Hf of the species", "atoms_like_it_with_itself": 1, "bond_lengths_ang": {"H": [1.07], "Zn": [1.97], "species Hf": [1.99]}, "hydrogen_bonds": ["donated to O, 1.41 Å from the H"], "height_over_the_clean_face's_outermost_heavy_atom_ang": 0.6, "binding_energy_eV": {"r²SCAN": 533.67, "HSE06": 533.59, "PBEsol": 533.75}, "shifts": [{"from": "the substrate's own line", "eV": {"r²SCAN": 0.39, "HSE06": 0.48, "PBEsol": 0.23}, "initial-state_part_in_r²SCAN_eV": -0.36, "final-state_part_in_r²SCAN_eV": 0.75}], "in_r²SCAN": {"bader_charge_without_and_with_the_hole_e": [-1.32, -0.8], "correction_for_the_hole's_images_already_included_eV": 3.16}}, {"line": "Zn 2p3/2", "atom": "Zn5", "which_is": "surface Zn bonded to 3 O, and to Cl of the species", "atoms_like_it_with_itself": 2, "bond_lengths_ang": {"O": [1.95, 1.95, 1.95], "species Cl": [2.36]}, "height_over_the_clean_face's_outermost_heavy_atom_ang": -1.3, "binding_energy_eV": {"r²SCAN": 1024.37, "HSE06": 1024.41, "PBEsol": 1024.34}, "shifts": [{"from": "the substrate's own line", "eV": {"r²SCAN": 0.3, "HSE06": 0.35, "PBEsol": 0.25}, "initial-state_part_in_r²SCAN_eV": 0.25, "final-state_part_in_r²SCAN_eV": 0.05}], "in_r²SCAN": {"bader_charge_without_and_with_the_hole_e": [1.25, 1.83], "range_of_the_like_atoms'_initial-state_shifts_from_this_one_eV": [0.0, 0.15], "correction_for_the_hole's_images_already_included_eV": 2.97}}, {"line": "O 1s", "atom": "O6", "which_is": "surface O bonded to Zn, and to Hf of the species", "atoms_like_it_with_itself": 1, "bond_lengths_ang": {"Zn": [1.89], "species Hf": [1.85]}, "height_over_the_clean_face's_outermost_heavy_atom_ang": 0.6, "binding_energy_eV": {"r²SCAN": 532.49, "HSE06": 532.4, "PBEsol": 532.67}, "shifts": [{"from": "the substrate's own line", "eV": {"r²SCAN": -0.78, "HSE06": -0.71, "PBEsol": -0.86}, "initial-state_part_in_r²SCAN_eV": -1.05, "final-state_part_in_r²SCAN_eV": 0.27}], "in_r²SCAN": {"bader_charge_without_and_with_the_hole_e": [-1.18, -0.72], "correction_for_the_hole's_images_already_included_eV": 3.21}}, {"line": "O 1s", "atom": "O7", "which_is": "surface O bonded to H and Zn", "atoms_like_it_with_itself": 1, "bond_lengths_ang": {"H": [0.96], "Zn": [1.92]}, "hydrogen_bonds": ["accepted from O, 1.41 Å from the H"], "height_over_the_clean_face's_outermost_heavy_atom_ang": 0.6, "binding_energy_eV": {"r²SCAN": 534.02, "HSE06": 533.91, "PBEsol": 534.1}, "shifts": [{"from": "the substrate's own line", "eV": {"r²SCAN": 0.74, "HSE06": 0.8, "PBEsol": 0.57}, "initial-state_part_in_r²SCAN_eV": -0.6, "final-state_part_in_r²SCAN_eV": 1.34}], "in_r²SCAN": {"bader_charge_without_and_with_the_hole_e": [-1.26, -0.77], "correction_for_the_hole's_images_already_included_eV": 3.13}}], "agreement_of_the_functionals": {"shifts_whose_sign_they_agree_on": 7, "shifts_whose_sign_they_disagree_on": 0, "their_mean_span": "0.13 eV, or 6% of the shifts' mean size"}, "clean_face's_top_atoms'_binding_energies_in_r²SCAN_eV": ["O bonded to H and 3 Zn, 0.0 Å deep: 534.63", "Zn bonded to 5 O, 1.1 Å deep: 1024.53", "Zn bonded to 4 O, 1.4 Å deep: 1024.38", "O bonded to 4 Zn, 1.7 Å deep: 533.29", "O bonded to 4 Zn, 2.1 Å deep: 533.06"], "structure": {"about": "In Å, with z along the outward normal. The atoms with lines are numbered, and the rest of the species and the slab's nearest atoms follow.", "cell_ang": [[11.174, 0.0, 0.0], [-5.587, 9.677, 0.0], [0.0, 0.0, 25.0]], "atoms": ["Hf1 0.00 0.00 0.00", "Cl2 1.42 2.15 -0.41", "Cl3 0.18 -0.14 2.34", "O4 -1.41 1.06 -0.93", "Zn5 -1.60 -2.29 -2.82", "O6 1.28 -0.94 -0.95", "O7 -1.70 3.51 -0.92", "Cl -1.65 -2.00 -0.47", "H -2.45 3.85 -0.42", "H -1.55 2.11 -0.82", "Zn 1.29 -0.88 -2.84", "Zn -1.63 3.94 -2.79", "O -3.46 -2.31 -3.40", "O -0.59 -0.76 -3.48", "O -0.73 -3.88 -3.52", "Zn -1.61 0.82 -2.88", "Zn 1.23 2.41 -2.74", "O -0.57 2.40 -3.48", "O 2.18 -2.61 -3.32", "O 2.09 -5.78 -3.43", "O 2.20 0.81 -3.38", "Zn -3.45 -2.39 -5.36", "Zn -0.66 -0.79 -5.44", "O -3.49 0.78 -3.37", "Zn -1.50 -5.56 -2.83", "O -1.62 -2.38 -6.09", "Zn -0.70 -3.99 -5.48", "Zn -4.48 -3.89 -2.81", "Zn 1.10 -4.20 -2.84", "Zn -4.58 -0.79 -2.65", "O -0.70 5.49 -3.53", "O -3.44 -5.54 -3.21"]}, "run_times": ["the ground state of a slab in VASP, in PBEsol and then r²SCAN and then HSE06, with its answer to a field (117 atoms): 2,490 s on 16 vCPUs (AMD EPYC).", "a core hole of a slab in VASP, in PBEsol and then r²SCAN and then HSE06, 7 runs (117 atoms): 1,381 to 2,690 s each on 16 vCPUs (AMD EPYC, Intel Xeon)."]}